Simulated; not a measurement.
{"material": "amorphous SiO₂/largely crystalline HfO₂ with an oxide layer of Pm, at 10.9×10¹⁴ cations/cm²", "family": "thinner and thicker dipole layers between amorphous silica and largely crystalline hafnia", "design": {"dopant": "Pm", "codopant": null, "share": 50, "cations": 12}, "added_cations_1e14_per_cm2": {"Pm": 10.88}, "method": "Learned potentials made this structure. NEP89 quenched the two films, and PET-MAD relaxed them, and then, with every mass set to 25 u, melted the middle of the stack at 5000 K, held it at 3200 K for 4.5 ps, cooled it to 1400 K in 9 ps and then to 100 K, and relaxed it. r²SCAN in our DFT code at 500 eV (PAW, Γ point, dipole correction) then relaxed it for up to 12 steps, towards 0.12 eV/Å. Atoms tagged 0 stayed where the potentials put them, and those tagged 2 moved as one body. The undoped stacks' and crystalline oxides' values were calculated beforehand in our DFT code, with the same PAW files. A threshold shift is the vacuum step of a blank, which is the same stack with a layer of HfO₂, less this stack's. The learned potential is poor for open 4f shells, so it melted La in place of Pm, and only the DFT relaxation tells the two apart. There Pm is trivalent, with its 4f electrons held in the core, so their levels are left out of the gap. The blank's layer has as many cations as this one. What HSE06 adds to the blank is taken from a blank with eight. No cell was tested for whether bonds still join the silica to the hafnia.", "check_against_measurements": "At this dose the method failed its check. With La, Al and Y, mean shifts from the blank were 0.37 V off, where predicting no shift gives 0.29, though the three came out in the measured order. From the stack with no layer, which wasn't the check's zero, they were 0.20 V off. The measured values were interpolated or scaled from other doses, and the other elements and quantities are unchecked at this one. No measured shift was compared for Pm.", "limits": "There is no silicon channel, gate metal or fixed charge, and the layer was put at the interface by hand. The potentials have no explicit long-range electrostatics. PET-MAD's energies favour large dipoles more than r²SCAN's do, so it probably exaggerates differences between layers. The slab's free faces can set its gap. The melt's height is fixed by an assumed volume for each oxide, which the added thickness mostly repeats.", "note": "This is one small glass. Its step scatters from glass to glass by 0.6 to 1.2 V, depending on the layer, so only the mean of many is a prediction. A state's shares are as our DFT code divides it among the atoms, and another division would give other shares.", "caution": "Some of these results are doubtful; see the notes after them.", "zero_of_the_shifts": "The blank only adds HfO₂ to HfO₂, which should shift nothing, yet its vacuum step lies 0.41 ± 0.05 V from that of the stack with no layer, for an unknown cause. So the zero of these shifts is unsure by about that much, and those from the blank were mostly more negative than the measured ones.", "threshold_shift_of_all_cells_V": {"mean": -0.833, "standard_error": 0.078, "cells": 128, "mean_from_the_stack_with_no_layer": -0.423}, "r2SCAN": {"vacuum_step_hafnia_less_silica_eV": -0.824, "slab_gap_eV": 4.267, "highest_filled_state_shares": {"O": 0.95, "Si": 0.01, "Hf": 0.02, "Pm": 0.02}, "lowest_empty_state_shares": {"O": 0.62, "Si": 0.05, "Hf": 0.16, "Pm": 0.17}, "threshold_shift_V": -0.412, "largest_force_left_eV_per_angstrom": 0.116, "dopants": {"Pm": {"effective_coordination_number": 5.51, "oxygen_bond_angstrom": 2.377, "share_of_its_oxygens_on_Si": 0.35, "share_of_its_oxygens_on_Hf": 0.57}}, "Si_O_Si_bridges": 41, "oxygens_on_one_Si": 14, "O_O_bonds": 0}, "structure_from_the_learned_potentials": {"cell_angstrom": [10.5, 10.5, 31.0], "elements": "O Si O O Si Si O O O O O Si O Si O Si O O Si O O O O Si Si O Si O Si O Si O O O Si Si O O Si O O O Si O Si O Si Si Si O O O Si Si O O O Si O O O O O O O Si O O O O O O O O O Hf Hf O O O O O O O O Hf O O O O O O O Hf O O O O O O Hf Hf O O O O Hf O Hf Hf O O O Hf Hf O O O O Hf O O O Hf O Hf O O O Hf Hf Hf O Hf O Hf O Hf Hf Hf Hf O O Hf O O Pm Pm Pm Pm Pm Pm O Pm Pm Pm O O O O Pm O Pm O O O O O O O Pm O O O", "tags": "100000110010011000101101101111001010101110010001001100001110001000001010212211122222122112221212211112211111122111121221112122222222221111221111111111111111111111111111111111", "positions_angstrom": [[8.477, 9.265, 9.666], [5.124, 1.172, 6.299], [5.323, 3.706, 8.637], [8.865, 1.651, 6.002], [7.66, 2.62, 6.521], [10.136, 1.412, 6.972], [2.061, 2.151, 14.893], [3.225, 0.642, 10.558], [8.237, 4.099, 6.268], [4.528, 6.225, 8.643], [10.315, 8.744, 12.18], [8.641, 9.618, 8.129], [7.549, 8.554, 5.277], [1.889, 1.467, 11.092], [2.16, 2.839, 11.864], [0.167, 6.698, 8.663], [8.772, 8.165, 7.427], [3.753, 8.69, 9.104], [2.8, 9.943, 9.466], [9.89, 0.076, 7.85], [9.91, 3.737, 10.635], [7.091, 10.12, 11.544], [0.75, 8.021, 7.867], [8.638, 1.978, 17.082], [1.275, 9.382, 11.915], [2.434, 0.303, 8.163], [7.345, 8.752, 10.675], [6.191, 5.357, 18.773], [3.447, 3.91, 11.776], [3.488, 4.328, 10.159], [5.025, 7.752, 8.688], [9.002, 6.321, 5.458], [6.233, 1.792, 10.354], [10.246, 2.674, 8.001], [6.785, 8.131, 17.296], [6.013, 2.256, 8.834], [6.97, 6.737, 16.46], [3.163, 4.462, 7.24], [9.983, 2.481, 9.673], [10.136, 6.194, 12.564], [8.311, 3.366, 20.139], [3.552, 1.296, 5.919], [1.809, 5.321, 6.937], [7.773, 9.297, 16.698], [9.44, 5.14, 6.487], [1.423, 5.681, 8.49], [2.34, 0.419, 6.553], [9.66, 7.34, 11.596], [8.935, 7.883, 5.818], [7.305, 10.165, 7.404], [1.614, 9.228, 10.335], [1.247, 0.498, 12.264], [4.047, 4.688, 8.632], [1.264, 8.144, 6.318], [5.156, 1.198, 7.937], [0.493, 4.634, 6.217], [6.085, 8.064, 9.909], [7.526, 1.241, 11.204], [8.807, 1.414, 10.208], [9.471, 5.82, 7.964], [0.996, 1.225, 6.147], [10.416, 8.448, 5.414], [8.04, 7.589, 11.572], [2.024, 6.709, 6.071], [6.22, 2.295, 5.809], [6.49, 9.203, 6.356], [7.465, 2.416, 8.125], [5.609, 8.139, 7.212], [10.24, 7.095, 10.128], [2.268, 9.375, 6.03], [0.854, 1.614, 9.919], [5.518, 10.246, 5.622], [4.399, 5.036, 25.673], [8.624, 8.463, 21.139], [6.883, 10.285, 23.905], [8.358, 3.285, 25.292], [9.808, 6.785, 21.551], [1.026, 6.949, 20.342], [8.275, 5.843, 20.757], [1.633, 3.282, 23.906], [4.401, 8.534, 25.669], [6.88, 3.286, 23.909], [9.605, 3.294, 23.705], [4.401, 1.535, 25.67], [0.824, 8.146, 16.896], [5.768, 5.036, 24.2], [4.358, 10.287, 23.712], [8.452, 1.215, 21.462], [5.399, 8.714, 22.082], [1.633, 6.782, 23.908], [1.959, 1.53, 25.72], [9.653, 1.537, 25.658], [0.138, 10.245, 19.9], [0.52, 5.032, 24.191], [4.854, 3.108, 16.767], [7.213, 8.536, 25.721], [1.958, 5.03, 25.721], [0.125, 4.904, 22.004], [5.286, 8.756, 17.254], [5.749, 1.643, 22.03], [4.606, 4.279, 18.376], [0.523, 8.531, 24.189], [4.354, 6.787, 23.714], [8.095, 4.752, 13.992], [9.748, 6.095, 18.46], [3.349, 4.234, 20.054], [1.615, 1.515, 16.793], [2.61, 1.05, 18.536], [4.48, 3.36, 21.497], [0.523, 1.531, 24.188], [7.214, 1.534, 25.72], [0.748, 5.022, 14.758], [5.65, 0.121, 19.828], [7.007, 1.646, 20.134], [1.688, 1.087, 20.28], [1.959, 8.533, 25.72], [3.292, 5.587, 17.563], [6.882, 6.785, 23.91], [1.636, 10.283, 23.903], [9.634, 10.091, 21.622], [2.944, 7.015, 15.152], [8.661, 3.571, 17.444], [9.652, 5.037, 25.665], [9.774, 3.052, 21.509], [9.653, 8.534, 25.661], [8.359, 6.783, 25.293], [4.353, 3.29, 23.715], [9.606, 6.786, 23.704], [7.211, 5.035, 25.723], [3.104, 3.281, 25.299], [8.359, 10.284, 25.29], [5.77, 1.534, 24.198], [9.609, 10.286, 23.704], [3.105, 10.281, 25.296], [3.807, 7.25, 20.019], [8.17, 4.97, 18.821], [0.419, 1.394, 22.089], [2.548, 7.756, 21.337], [3.105, 6.781, 25.299], [5.771, 8.536, 24.198], [4.575, 10.466, 21.513], [2.754, 9.671, 20.924], [0.533, 8.528, 22.168], [7.251, 6.548, 14.524], [2.997, 5.191, 12.639], [4.586, 3.074, 12.586], [10.049, 3.963, 13.022], [5.158, 0.709, 17.281], [9.641, 8.594, 18.297], [4.174, 7.108, 13.236], [3.406, 0.613, 13.975], [3.103, 7.932, 17.294], [7.357, 7.826, 18.777], [7.566, 10.016, 14.398], [6.37, 3.167, 14.291], [2.866, 4.479, 15.317], [1.858, 3.393, 17.247], [3.021, 0.006, 16.166], [5.541, 4.955, 22.051], [2.34, 8.801, 12.967], [1.287, 4.869, 18.916], [5.458, 5.448, 14.306], [6.176, 6.993, 20.749], [7.747, 1.847, 12.669], [5.499, 0.735, 14.844], [7.954, 1.725, 15.633], [6.15, 8.149, 13.841], [5.491, 2.903, 19.733], [10.13, 1.253, 17.089], [0.623, 2.843, 20.023], [0.538, 7.276, 14.653], [3.237, 1.65, 21.438], [8.784, 7.891, 14.511], [7.643, 1.287, 18.242]]}, "structure_after_r2SCAN": {"cell_angstrom": [10.5, 10.5, 31.0], "elements": "O Si O O Si Si O O O O O Si O Si O Si O O Si O O O O Si Si O Si O Si O Si O O O Si Si O O Si O O O Si O Si O Si Si Si O O O Si Si O O O Si O O O O O O O Si O O O O O O O O O Hf Hf O O O O O O O O Hf O O O O O O O Hf O O O O O O Hf Hf O O O O Hf O Hf Hf O O O Hf Hf O O O O Hf O O O Hf O Hf O O O Hf Hf Hf O Hf O Hf O Hf Hf Hf Hf O O Hf O O Pm Pm Pm Pm Pm Pm O Pm Pm Pm O O O O Pm O Pm O O O O O O O Pm O O O", "tags": "100000110010011000101101101111001010101110010001001100001110001000001010212211122222122112221212211112211111122111121221112122222222221111221111111111111111111111111111111111", "positions_angstrom": [[8.487, 9.242, 9.659], [5.124, 1.172, 6.299], [5.323, 3.706, 8.637], [8.865, 1.651, 6.002], [7.66, 2.62, 6.521], [10.136, 1.412, 6.972], [2.086, 2.234, 14.503], [3.172, 0.635, 10.569], [8.237, 4.099, 6.268], [4.528, 6.225, 8.643], [10.546, 8.546, 12.3], [8.641, 9.618, 8.129], [7.549, 8.554, 5.277], [1.8, 1.457, 11.045], [2.07, 2.847, 11.76], [0.167, 6.698, 8.663], [8.772, 8.165, 7.427], [3.753, 8.69, 9.104], [2.781, 9.933, 9.459], [9.89, 0.076, 7.85], [9.856, 3.663, 10.673], [7.123, 10.119, 11.524], [0.75, 8.021, 7.867], [8.715, 2.085, 16.668], [1.364, 9.382, 11.865], [2.434, 0.303, 8.163], [7.362, 8.726, 10.677], [6.087, 5.239, 18.346], [3.36, 3.894, 11.718], [3.46, 4.305, 10.118], [5.025, 7.752, 8.688], [9.002, 6.321, 5.458], [6.205, 1.766, 10.342], [10.246, 2.674, 8.001], [6.528, 8.118, 16.937], [6.013, 2.256, 8.834], [6.78, 6.763, 16.075], [3.163, 4.462, 7.24], [9.952, 2.456, 9.661], [10.084, 6.046, 12.526], [8.175, 3.325, 19.716], [3.552, 1.296, 5.919], [1.809, 5.321, 6.937], [7.456, 9.38, 16.408], [9.44, 5.14, 6.487], [1.423, 5.681, 8.49], [2.34, 0.419, 6.553], [9.721, 7.266, 11.615], [8.935, 7.883, 5.818], [7.305, 10.165, 7.404], [1.547, 9.23, 10.257], [1.134, 0.484, 12.204], [4.047, 4.688, 8.632], [1.264, 8.144, 6.318], [5.156, 1.198, 7.937], [0.493, 4.634, 6.217], [6.101, 8.055, 9.9], [7.529, 1.235, 11.147], [8.779, 1.359, 10.125], [9.471, 5.82, 7.964], [0.996, 1.225, 6.147], [10.416, 8.448, 5.414], [8.109, 7.591, 11.57], [2.024, 6.709, 6.071], [6.22, 2.295, 5.809], [6.49, 9.203, 6.356], [7.465, 2.416, 8.125], [5.609, 8.139, 7.212], [10.263, 7.096, 10.127], [2.268, 9.375, 6.03], [0.81, 1.564, 9.845], [5.518, 10.246, 5.622], [4.351, 4.922, 25.058], [8.764, 8.409, 20.269], [6.836, 10.171, 23.29], [8.31, 3.172, 24.677], [9.845, 6.651, 20.708], [1.314, 6.688, 19.853], [8.08, 5.757, 20.428], [1.586, 3.168, 23.292], [4.353, 8.42, 25.055], [6.833, 3.173, 23.295], [9.558, 3.18, 23.09], [4.354, 1.421, 25.055], [0.619, 8.049, 16.709], [5.721, 4.922, 23.585], [4.311, 10.174, 23.098], [8.445, 1.068, 20.838], [5.373, 8.609, 21.489], [1.586, 6.668, 23.294], [1.911, 1.416, 25.105], [9.606, 1.424, 25.044], [0.134, 10.18, 19.256], [0.472, 4.919, 23.577], [4.868, 3.124, 16.213], [7.165, 8.423, 25.106], [1.91, 4.916, 25.107], [0.081, 4.77, 21.337], [5.011, 8.696, 16.88], [5.722, 1.532, 21.437], [4.49, 4.194, 17.872], [0.475, 8.418, 23.574], [4.307, 6.674, 23.099], [7.942, 4.76, 13.764], [9.715, 6.155, 18.551], [3.236, 4.153, 19.581], [1.664, 1.499, 16.315], [2.735, 0.915, 18.039], [4.404, 3.243, 20.928], [0.476, 1.418, 23.574], [7.166, 1.421, 25.105], [0.591, 4.875, 14.738], [5.622, 0.049, 19.219], [6.96, 1.58, 19.591], [1.691, 0.982, 19.711], [1.911, 8.42, 25.105], [3.168, 5.588, 17.179], [6.835, 6.671, 23.295], [1.588, 10.169, 23.288], [9.675, 9.98, 21.011], [2.694, 7.021, 14.912], [8.805, 3.666, 17.12], [9.604, 4.924, 25.051], [9.738, 2.924, 20.927], [9.606, 8.42, 25.046], [8.312, 6.67, 24.678], [4.306, 3.177, 23.1], [9.558, 6.672, 23.089], [7.164, 4.921, 25.108], [3.056, 3.167, 24.684], [8.312, 10.17, 24.675], [5.723, 1.421, 23.583], [9.561, 10.172, 23.089], [3.058, 10.168, 24.681], [3.882, 7.225, 19.494], [8.067, 4.97, 18.5], [0.413, 1.266, 21.487], [2.653, 7.626, 20.884], [3.058, 6.668, 24.684], [5.724, 8.422, 23.583], [4.548, 10.354, 20.906], [2.728, 9.557, 20.368], [0.519, 8.377, 21.533], [7.145, 6.605, 14.163], [2.94, 5.198, 12.549], [4.46, 3.006, 12.547], [9.837, 3.867, 13.041], [4.968, 0.587, 16.889], [9.347, 8.724, 17.876], [4.045, 7.135, 13.175], [3.505, 0.742, 13.586], [2.897, 7.831, 17.078], [7.17, 7.728, 18.368], [7.462, 10.074, 14.178], [6.265, 3.204, 14.149], [2.803, 4.482, 14.99], [2.132, 3.289, 16.952], [2.995, 0.013, 15.667], [5.456, 4.852, 21.46], [2.685, 9.035, 12.696], [1.252, 4.725, 18.495], [5.343, 5.471, 14.064], [6.074, 6.832, 20.282], [7.754, 1.885, 12.58], [5.535, 0.746, 14.563], [8.063, 1.912, 15.2], [6.056, 8.198, 13.477], [5.37, 2.778, 19.144], [10.177, 1.306, 16.635], [0.566, 2.711, 19.421], [0.345, 7.077, 14.616], [3.205, 1.526, 20.905], [8.697, 7.92, 14.37], [7.699, 1.336, 17.75]]}, "notes_on_the_results": {"known_limit": "Where our DFT code holds a lanthanide's 4f shell in the core, it uses pslibrary's PAW files with an added f projector. That projector was set by agreement with VASP, so a repeat in VASP isn't wholly independent. "}, "run_times": ["melt and quench of 2 cells with the learned potential PET-MAD, 64 runs (174 atoms): 4,081 to 6,000 s each on 4 vCPUs (AMD EPYC).", "r²SCAN relaxation in our DFT code, 128 runs (174 atoms): 169 to 997 s each on 16 vCPUs (AMD EPYC, Intel Xeon).", "HSE06 single point in our DFT code, 4 runs (174 atoms): 548 to 1,548 s each on 16 vCPUs (AMD EPYC, Intel Xeon)."]}